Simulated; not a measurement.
{"formula": "Ti3Zn3C", "space_group": "Fd-3m", "property": "orbital make-up of the electronic states", "method": {"name": "r²SCAN, with Löwdin's projections of the states", "program": "our DFT code", "known_error": "In our tests on 61 crystals, our DFT code and VASP agreed within 0.05 eV on a centre and 1 point on a share nine times in ten, but another choice of orbitals often changes a share by 10 to 60% of itself, and typically moves a centre by 0.1 eV, or by 0.3 for an early metal's d and 0.7 for a metal's p."}, "notes": ["Our DFT code projects the states on free atoms' orbitals, made orthogonal by Löwdin's method, and our own script averages over energy, so counts and shares are approximate.", "A shell's centre is the mean energy of the middle 80% of its filled states, over all its element's atoms, and its marks are the means around their 10% and 90% points. Its count includes its share of the bonds, so a formally empty shell has one too.", "In our tests against measurement (in arXiv:1505.05245 and arXiv:2007.11150), r²SCAN put the d states of Zn and Cd 1.6 to 3.2 eV too high.", "Energies are from the Fermi level, and states are counted down to −17 eV. A shell may have gaps between its marks, so its centre is a mean and needn't be a level. Weight in a distant band can pull a mark far out, and the centre too.", "Densities of states are of both spins, and are converged to about 5%, except beside narrow peaks and in dips. Those at the Fermi level are averaged over about 0.1 eV, so beside a steep edge they take in its tail.", "The rest of the states lies in shells that aren't named, such as most elements' outer s, or in no orbital, as between the atoms. Most metals' empty p shells aren't projected on, so their neighbours' counts and shares take in part of that weight."], "caution": "The crystal's structure or ground state is in some doubt; see the notes after the results.", "values": {"filled_shells": {"Ti 3d": {"electrons_per_atom": 3.0, "centre_eV": -1.85, "lower_mark_eV": -5.4, "upper_mark_eV": -0.3}, "Zn 3d": {"electrons_per_atom": 9.9, "centre_eV": -7.52, "lower_mark_eV": -8.2, "upper_mark_eV": -7.0}, "C 2p": {"electrons_per_atom": 3.5, "centre_eV": -3.41, "lower_mark_eV": -4.9, "upper_mark_eV": -2.2}}, "states_at_the_fermi_level_per_eV_per_atom": 0.52, "mean_states_per_eV_per_atom_in_ranges_from_the_fermi_level": {"−1.5 to 0 eV": 0.6, "−0.3 to 0 eV": 0.57, "0 to 0.3 eV": 0.69, "0 to 1.5 eV": 0.56}, "shares_at_the_fermi_level_percent": {"Ti 3d": 82, "C 2p": 2, "Zn 3d": 1, "the rest": 15}, "states_at_the_fermi_level_per_eV_per_atom_of_its_element": {"Ti 3d": 1.0, "Zn 3d": 0.014, "C 2p": 0.056}}, "structure": {"origin_choice": 2, "cell": {"a": 11.499}, "sites": [["Ti", "48f", 0.4417, 0.125, 0.125], ["Zn", "16c", 0, 0, 0], ["Zn", "32e", 0.2088, 0.2088, 0.2088], ["C", "16d", 0.5, 0.5, 0.5]], "relaxed_in": "r²SCAN", "starting_structure": "a calculated one from the Materials Project"}, "ground_state": {"method": "r²SCAN", "program": "our DFT code", "energy_above_hull_meV_per_atom": 0, "magnetic_order": "ferromagnetic"}, "notes_on_the_results": {"notes": ["Within 1.5 eV of the Fermi level the density of states, per eV and atom and averaged over about 0.1 eV, is highest (0.75) at +0.15 eV. Within 1.5 eV of the Fermi level it is lowest (0.44) at +0.95 eV.", "The remaining notes are on the crystal's structure and ground state.", "DFT often gives a metal weak moments that the real one lacks, so this one's may not be real."]}, "run_times": {"this_property": ["Our DFT code, r²SCAN single point with density of states (28 atoms, 6×6×6 k-mesh, 10×10×10 k-mesh for the density of states, spin-polarised): 62 s on 16 vCPUs (AMD EPYC)."]}}